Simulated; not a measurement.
{"formula": "Ni2PtSe4", "space_group": "Fd-3m", "property": "optical response and colour of a metal", "method": {"name": "r²SCAN", "program": "dft", "known_error": "In our tests on 21 metals, its reflectance near 633 nm missed the measured one by 4 percentage points in the median, but by 19 to 28 in copper, TiN and AuAl₂, and in an earlier test by 38 in VN."}, "notes": ["The spectrum is that of independent particles, without local fields or spin–orbit coupling. The free electrons' damping isn't calculated, but taken as 0.1 eV. The transitions between bands are smeared by 0.1 eV, and their lifetimes, which would smooth peaks and dips, are left out.", "A reflectance is a flat surface's at normal incidence, and the colour is that of its mirror reflection in daylight. They and ε are means over polarisations. The film is free-standing and has that mean ε, and the sunlight is AM1.5G. The sphere is far smaller than the wavelength, and a value for a range is a mean over photon energy. The dip is the lowest clear local minimum from 390 to 750 nm, and its place is only rough.", "The lowest plasmon is taken as the first energy at which ε₁ rises through zero with an ε₂ under 2, or under 5 if that zero is sharp. The strongest peak of energy loss can lie far higher. Over 8 eV ε₁ often grazes zero, so the plasmon can be many eV wide, and another zero could have counted. Its energy hasn't been tested against measurement."], "values": {"unscreened_plasma_energy_of_free_electrons_eV": 3.86, "lowest_plasmon_eV": 20.27, "interband_onset_eV": null, "reflectance_percent": {"450 nm": 50, "550 nm": 57, "633 nm": 60, "650 nm": 60}, "permittivity_at_633_nm": {"ε1": -6.5, "ε2": 19}, "dip_in_reflectance": {"wavelength_nm": 480, "reflectance_percent": 43}, "interband_ε2": {"0.5 eV": 59, "0.75 eV": 48, "1 eV": 36, "1.25 eV": 30, "1.5 eV": 26, "2 eV": 18, "3 eV": 11, "5 eV": 4.2}, "plasmonic_quality_−ε1/ε2_at_633_nm": 0.34, "colour_CIELAB": {"L*": 79, "a*": 5, "b*": 7, "C*": 9}, "sunlight_absorbed_by_an_opaque_piece_percent": 41, "daylight_through_a_10_nm_film_percent": 32, "absorption_of_a_small_sphere_in_water_um2_per_um3": {"400 to 700 nm": 20, "700 to 1350 nm": 5.3}, "mean_interband_ε2_from_800_to_2500_nm": 39}, "structure": {"origin_choice": 2, "cell": {"a": 10.14}, "sites": [["Ni", "16c", 0, 0, 0], ["Pt", "8b", 0.375, 0.375, 0.375], ["Se", "32e", 0.2368, 0.2368, 0.2368]], "relaxed_in": "r²SCAN", "starting_structure": "a calculated one from the Alexandria database"}, "ground_state": {"method": "r²SCAN", "program": "dft", "energy_above_hull_meV_per_atom": 73, "magnetic_order": "none"}, "notes_on_the_results": {"notes": ["The mean ε₁ first rises through zero at 2.54 eV, but with an ε₂ of 11 that is too damped to count as a plasmon. The lowest zero that is sharp, or has little loss, is the plasmon at 20.27 eV.", "Up to 8 eV, the mean ε₂ of the transitions between bands has local peaks of 61 at 0.6 eV, 14 at 2.8 eV and 5.6 at 7.3 eV. It is already over 1 at 0.3 eV, the lowest energy that is looked at, so no onset is given. A clear window, in which it stays under 1 just above the plasmon, is looked for only where the plasmon lies under 5 eV.", "Between 0.5 and 5 eV, a small sphere of it in water absorbs with its most prominent peak at 4.32 eV, where its cross-section for each volume is 120 μm² per μm³ and ε is −2.2 + 3.3i. The sphere's plasmon needs ε₁ near −3.5 and a small ε₂."]}, "run_times": {"this_property": ["r²SCAN single point with independent-particle optics (14 atoms, 6×6×6 k-mesh, 226 bands, k·p interpolation between the k-points): 2.3 min on 4 vCPUs (Intel Xeon)."]}}